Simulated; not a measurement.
{"material": "amorphous Si₆₁Ca₂₀Al₁₀Na₉ oxide", "family": "silicate glasses and oxynitrides", "design": {"base": "Si", "second": "Na", "second_percent": 9, "third": "Ca", "third_percent": 20, "fourth": "Al", "fourth_percent": 10, "nitrogen": 0}, "nominal_atomic_percent": {"Al": 3.82, "Ca": 7.65, "Na": 3.44, "O": 61.76, "Si": 23.33}, "method": "One cell of this glass, which learned potentials quenched from the melt and DFT then relaxed. One cell's values scatter about the glass's. Springs kept the hot anions from pairing. So fast a quench leaves more disorder than a real glass has, and the composition may really crystallise or unmix. VASP then calculated the cells in r²SCAN+rVV10 at one k-point, without spin. A cell counts as relaxed if no force is over 0.15 eV/Å. A learned potential proposes how the ions follow a strain or a field, and directions in which it slides are pinned. That can leave one cell's modulus a fifth too high. The moduli are Voigt's averages, an upper bound. Neighbours are counted within 1.32 times the cation's usual distance to its three nearest anions, and their means are over the cations. The mean bond length averages each kind of bond's median. The formation energy is from the elements' crystals and molecules, whose runs had their own cutoff and k-meshes, with no correction. The electrons' responses are plain r²SCAN's. The spectrum is of independent electrons on a finer mesh, with the empty bands raised by HSE06's shift. Tauc's line is fitted where α is 30,000 to 200,000 per cm, and no gap is given where it ends well below the cells' lowest transitions. The index is at 633 nm, from ε∞ in a finite field, with that spectrum's dispersion.", "check_against_measurements": {"summary": "Against measurements on dense films and bulk glasses of oxides and oxynitrides, this method's mean error, and its root-mean-square error in a change, were: density 1% low and 5% (45 cases); Young's modulus 18% low and 21% (29 cases); index 1% high and 3% (34 cases); dielectric constant κ 3% low and 37% (76 cases); Tauc gap 13% low and 23% (31 cases, and 1 with no value). Over amorphous materials of all sorts, they were 1% high and 2% for 50 bond lengths, and 1% high and 13% for 53 coordination numbers. No formation energy or thermal conductivity was compared.", "properties": {"density": {"bar": "met", "least_change_taken_as_resolved": "12%"}, "Young's modulus": {"bar": "missed, with an error in a change of 21% (23% among films), against a bar of 11% and 64% for predicting no change", "least_change_taken_as_resolved": "26%"}, "refractive index": {"bar": "missed, with an error in a change of 4.1% among films, against a bar of 3.5% and 19% for predicting no change", "least_change_taken_as_resolved": "7%"}, "dielectric constant κ": {"bar": "missed, with an error in a change of 37% (45% among films), against a bar of 15% and 90% for predicting no change", "least_change_taken_as_resolved": "57%"}, "Tauc gap": {"bar": "missed, with an error in a change of 23%, against a bar of 9% and 39% for predicting no change", "least_change_taken_as_resolved": "26%"}, "mean bond length": {"bar": "missed, with an error in a change of 2.7% among films, against a bar of 2% and 22% for predicting no change", "least_change_taken_as_resolved": "4%"}, "mean coordination number": {"bar": "missed, with an error in a change of 13% (15% among films), against a bar of 10% and 69% for predicting no change", "least_change_taken_as_resolved": "17%"}}}, "atoms_in_the_cell": {"Al": 5, "Ca": 8, "Na": 3, "O": 63, "Si": 23}, "density_g_per_cm3": 2.604, "youngs_modulus_gpa": 71.467, "mean_coordination": 4.615, "mean_bond_length_angstrom": 1.953, "formation_energy_ev_per_atom": -3.086, "static_dielectric_constant": 6.739, "refractive_index": 1.563, "tauc_gap_ev": 6.503, "bulk_modulus_gpa": 45.012, "shear_modulus_gpa": 28.925, "electronic_dielectric_constant": 2.411, "hse06_gap_between_levels_at_gamma_ev": 5.536, "failures": [], "structure_from_the_learned_potential": {"cubic_cell_side_angstrom": 11.206, "positions_angstrom": {"Al": [[8.92, 4.61, 5.867], [1.267, 6.999, 11.137], [1.072, 3.492, 2.139], [4.354, 8.78, 8.257], [6.898, 5.71, 1.592]], "Ca": [[4.48, 6.845, 10.63], [8.763, 9.783, 5.135], [3.499, 2.376, 3.845], [10.265, 7.121, 3.11], [5.914, 2.308, 0.297], [0.516, 10.207, 5.834], [0.62, 10.353, 9.492], [3.949, 10.055, 4.509]], "Na": [[10.632, 4.431, 8.492], [3.848, 6.481, 3.075], [9.571, 1.333, 0.059]], "O": [[2.922, 4.185, 8.488], [11.088, 6.389, 0.797], [5.269, 4.134, 4.463], [3.5, 3.619, 10.901], [9.244, 4.9, 10.564], [5.844, 8.02, 8.903], [7.907, 6.364, 8.708], [0.895, 6.76, 7.298], [0.829, 3.656, 10.083], [1.121, 3.832, 6.538], [4.762, 1.103, 10.174], [6.966, 4.022, 9.485], [0.172, 0.111, 1.203], [7.333, 11.098, 8.326], [0.351, 8.953, 2.248], [4.472, 2.901, 1.956], [8.401, 3.802, 7.324], [8.433, 8.257, 3.519], [0.845, 7.985, 9.73], [2.559, 0.145, 5.74], [1.869, 1.93, 1.844], [5.293, 6.594, 5.359], [1.445, 9.33, 7.644], [3.397, 2.456, 6.488], [10.591, 10.761, 3.876], [9.209, 10.186, 1.625], [4.676, 8.881, 6.513], [9.739, 6.006, 6.524], [7.197, 2.411, 4.277], [2.237, 0.274, 10.858], [7.667, 11.198, 3.465], [9.76, 11.089, 9.592], [4.765, 5.444, 1.169], [5.884, 4.698, 7.106], [6.855, 6.086, 11.069], [9.692, 10.486, 7.037], [2.626, 0.782, 8.43], [7.695, 4.952, 4.688], [3.192, 7.488, 8.483], [3.827, 9.913, 9.451], [10.686, 3.901, 1.523], [6.319, 2.227, 7.674], [6.242, 7.002, 2.56], [7.206, 8.012, 6.662], [2.724, 8.425, 3.547], [4.82, 0.262, 7.162], [3.445, 4.95, 6.031], [10.789, 8.156, 5.289], [2.375, 7.997, 0.918], [2.496, 10.525, 2.093], [8.474, 8.886, 8.795], [2.39, 4.633, 1.923], [7.04, 0.342, 5.842], [8.785, 5.84, 1.756], [1.256, 3.354, 3.918], [0.456, 5.754, 4.815], [2.365, 5.833, 10.461], [10.124, 3.61, 5.124], [6.688, 9.496, 1.856], [5.095, 0.744, 4.051], [6.894, 4.082, 2.253], [6.074, 8.868, 4.385], [7.426, 0.814, 0.919]], "Si": [[6.933, 8.355, 3.01], [6.916, 3.688, 7.871], [3.309, 0.877, 6.953], [6.387, 0.677, 7.306], [8.873, 10.457, 8.431], [5.039, 5.066, 5.789], [3.785, 4.155, 1.227], [3.527, 0.263, 9.763], [9.969, 5.196, 0.844], [11.064, 6.766, 6.032], [1.768, 0.492, 1.194], [10.644, 10.358, 2.348], [7.706, 10.791, 1.853], [5.837, 8.042, 5.783], [6.822, 3.91, 3.833], [2.684, 3.861, 6.964], [2.272, 4.252, 10.005], [6.65, 0.909, 4.344], [0.421, 4.099, 5.062], [2.031, 8.915, 2.21], [7.355, 7.844, 8.321], [7.783, 5.381, 9.984], [1.618, 7.863, 8.272]]}}, "structure_relaxed_by_dft": {"cubic_cell_side_angstrom": 11.158, "positions_angstrom": {"Al": [[8.86, 4.62, 5.857], [1.244, 6.975, 11.087], [1.064, 3.471, 2.176], [4.348, 8.757, 8.235], [6.793, 5.663, 1.568]], "Ca": [[4.45, 6.751, 10.531], [8.738, 9.734, 5.106], [3.467, 2.334, 3.845], [10.201, 7.086, 3.09], [5.929, 2.304, 0.287], [0.503, 10.218, 5.809], [0.645, 10.403, 9.45], [3.923, 10.007, 4.487]], "Na": [[10.523, 4.192, 8.445], [3.834, 6.426, 3.056], [9.593, 1.408, 0.091]], "O": [[2.915, 4.148, 8.474], [11.022, 6.355, 0.798], [5.221, 4.108, 4.451], [3.441, 3.553, 10.878], [9.192, 4.84, 10.519], [5.835, 7.989, 8.867], [7.887, 6.33, 8.651], [0.903, 6.767, 7.271], [0.797, 3.537, 10.035], [1.088, 3.819, 6.553], [4.807, 1.162, 10.029], [6.908, 3.999, 9.456], [0.205, 0.088, 1.152], [7.294, 11.049, 8.303], [0.368, 8.894, 2.223], [4.466, 2.822, 1.954], [8.351, 3.801, 7.309], [8.383, 8.215, 3.491], [0.846, 8.002, 9.708], [2.533, 0.187, 5.674], [1.861, 1.909, 1.894], [5.287, 6.581, 5.326], [1.468, 9.339, 7.615], [3.387, 2.475, 6.445], [10.563, 10.737, 3.829], [9.189, 10.11, 1.584], [4.653, 8.853, 6.493], [9.686, 6.01, 6.499], [7.173, 2.392, 4.288], [2.3, 0.334, 10.824], [7.645, 11.142, 3.418], [9.729, 11.117, 9.554], [4.786, 5.352, 1.138], [5.817, 4.702, 7.106], [6.823, 6.09, 11.006], [9.658, 10.448, 7.014], [2.603, 0.806, 8.384], [7.628, 4.947, 4.687], [3.185, 7.469, 8.485], [3.828, 9.903, 9.414], [10.636, 3.869, 1.537], [6.276, 2.219, 7.576], [6.17, 6.97, 2.54], [7.199, 8.015, 6.631], [2.725, 8.357, 3.555], [4.782, 0.254, 7.105], [3.398, 4.98, 6.017], [10.739, 8.156, 5.26], [2.394, 7.918, 0.921], [2.514, 10.455, 2.083], [8.464, 8.86, 8.797], [2.406, 4.592, 1.965], [7.016, 0.292, 5.808], [8.708, 5.799, 1.749], [1.246, 3.329, 3.946], [0.452, 5.738, 4.804], [2.297, 5.767, 10.418], [10.054, 3.603, 5.125], [6.658, 9.452, 1.806], [5.073, 0.728, 4.025], [6.858, 4.039, 2.245], [6.046, 8.856, 4.355], [7.444, 0.824, 0.881]], "Si": [[6.882, 8.319, 2.977], [6.857, 3.673, 7.837], [3.285, 0.895, 6.902], [6.354, 0.656, 7.264], [8.845, 10.435, 8.415], [4.996, 5.065, 5.766], [3.776, 4.083, 1.239], [3.554, 0.307, 9.7], [9.903, 5.159, 0.851], [11.017, 6.768, 6.014], [1.797, 0.489, 1.198], [10.619, 10.301, 2.307], [7.692, 10.735, 1.807], [5.822, 8.031, 5.756], [6.782, 3.883, 3.829], [2.662, 3.867, 6.944], [2.224, 4.184, 9.971], [6.63, 0.884, 4.317], [0.401, 4.088, 5.07], [2.047, 8.844, 2.207], [7.351, 7.825, 8.293], [7.745, 5.359, 9.934], [1.615, 7.868, 8.25]]}}, "run_times": ["melt and quench on the learned potential PET-MAD-S 1.6 (with VASP's single points, to correct its pressure), 6 runs (99 to 104 atoms): 6,769 to 11,620 s each on 4 vCPUs (AMD EPYC).", "r²SCAN+rVV10 relaxation in VASP, 6 runs (99 to 104 atoms): 581 to 1,749 s each on 16 vCPUs (AMD EPYC, Intel Xeon).", "r²SCAN response to a field in VASP, 4 runs (99 to 104 atoms): 875 to 2,484 s each on 16 vCPUs (AMD EPYC, Intel Xeon).", "r²SCAN+rVV10 force constants in VASP, 4 runs (99 to 104 atoms): 880 to 1,234 s each on 16 vCPUs (AMD EPYC, Intel Xeon).", "r²SCAN+rVV10 elastic constants in VASP, 6 runs (99 to 104 atoms): 1,283 to 2,035 s each on 16 vCPUs (AMD EPYC, Intel Xeon).", "HSE06 levels in VASP, 4 runs (99 to 104 atoms): 129 to 260 s each on 16 vCPUs (AMD EPYC, Intel Xeon).", "r²SCAN optical spectrum in VASP, 4 runs (99 to 104 atoms): 401 to 573 s each on 16 vCPUs (AMD EPYC, Intel Xeon)."]}